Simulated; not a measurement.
{"formula": "Na2NpSe3", "space_group": "C2/m", "property": "altermagnetism and spin splitting", "method": {"name": "r²SCAN+rVV10", "program": "dft", "known_error": "Its classing of a given order agreed with a second analysis for all 137 antiferromagnets in our tests, so it is as sure as the calculated order and structure."}, "notes": ["These values belong to the calculated collinear order, which may well not be the real one, and another order would have others.", "In the calculated order, spins are opposed in half of the Np–Np pairs at 4.16 Å and in all at 4.19 Å. The real crystal's pattern can be another.", "The values leave out spin–orbit coupling.", "The remaining notes are on the crystal's structure and ground state.", "A partly filled 5f shell has several states in r²SCAN, and a calculation can end in one that is up to 0.1 eV per atom above the lowest, with another gap and another ranking of the magnetic orders.", "The moments on neptunium are the spins alone, without the orbital moment, which opposes the spin and is usually as large or larger. The real moments on neptunium, and their order, may be quite different, or they may vanish.", "r²SCAN puts the filled 5f levels of neptunium too high and the empty ones too low, so the real gap may be much wider than r²SCAN's.", "With spin–orbit coupling a gap in r²SCAN+rVV10 is usually too narrow, so it needn't be nearer the real one than the gap without.", "r²SCAN+rVV10 can choose the wrong magnetic order, or give one to a crystal that really has none."], "caution": "The crystal's structure or ground state is in some doubt; see the notes after the results.", "structure": {"cell": {"a": 7.228, "b": 12.516, "c": 7.22, "beta": 109.56}, "sites": [["Na", "2a", 0, 0, 0], ["Na", "2d", 0, 0.5, 0.5], ["Na", "4g", 0, 0.3399, 0], ["Np", "4h", 0, 0.1673, 0.5], ["Se", "4i", 0.2264, 0, 0.7341], ["Se", "8j", 0.2452, 0.1763, 0.2664]], "relaxed_in": "r²SCAN+rVV10", "starting_structure": "a calculated one, made by putting other elements into a structure from the Materials Project or the Crystallography Open Database and relaxing it with the learned potential PET-OMat"}, "values": {"is_altermagnet": false, "largest_spin_moment_within_a_sphere_μB": 3.04}, "ground_state": {"method": "r²SCAN+rVV10", "program": "dft", "energy_above_hull_meV_per_atom": 0, "magnetic_order": "antiferromagnetic"}, "notes_on_the_results": {"notes": ["It isn't an altermagnet, since a translation takes one spin's atoms to the other's, which makes the two spins' bands the same at every k-point. None of the orders that were searched is one.", "The remaining notes are on the crystal's structure and ground state.", "The ground state's band edges weren't searched for again with spin–orbit coupling, so its gap with that may be too wide."]}}